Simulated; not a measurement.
{"series": "The residual resistivity of aluminides with Ti on sites of Al, about 6 for each 100 of all the crystal's sites", "what_changes": "the host", "about": "These values are gathered from the members' own records, and the series may have further members that aren't given here. A pair of members is compared in the methods that have both. The methods disagree on it if two put it in opposite orders, each by more than any stated margin, and it's otherwise too close to tell if one is within that margin. Signs are counted likewise. A percentage is null where the mean size is within the margin. Agreement between methods doesn't show that they're right.", "quantities": [{"quantity": "the residual resistivity, in µΩ·cm", "methods_and_checks": ["The Kubo–Greenwood formula on plane-wave DFT in VASP, with our own extrapolation from an added scattering rate η to none, in three random supercells of about 200 sites, with their atoms at rest after relaxations by a learned potential and then PBEsol. The cells' scatter leaves a value unsure by several per cent or more, in all the methods alike, so close members' order is unsure. We didn't calculate whether a crystal would hold so much disorder. We compared about 680 of our results with about 3 defects for each 100 sites, in PBEsol, with the dilute limit by another method and program, which they needn't match exactly. In hosts with ample carriers, about 530 defects with no spin gave a median of 0.99 times that limit, with four fifths between 0.78 and 1.22 times, and all between 0.3 and 2.5. Another 70 weak scatterers, whose limit is under 5 µΩ·cm, gave 0.8 to 2.3 times, and 34 that were run with spin 0.2 to 1.9. In semimetals and other hosts with few carriers, 46 gave 0.1 to 3.3 times. That leaves out the cases that we call unresolved and ten whose guests lay in another place, and no larger amount was compared. The functionals share these errors, so their spread is no bound on them. This method narrowly passed its lab check on crystals. r²SCAN (or PBEsol, for three with moments) was off by a factor of 1.32 on average, where our limit for passing is 1.35, against the measured residual resistivities of 21 crystals with 2 to 26% of vacancies or solutes. It gave 0.6 to 1.3 times the measured value, but 3.5 times for one nitride whose perfect crystal is unstable. It put in the right order all ten pairs that differ only in amount, and whose measured values differ by over 20%. None had interstitials or exchanged atoms, and none was of NiAl, TiN, Ru, Mo, Rh or Ir."], "members": [{"member": "CuAl2 (θ phase), with 6.2 for each 100 of all its sites, which is 9% of its Al sites", "r²SCAN": 64.3, "PBEsol": 63.6, "LDA": 63.6}, {"member": "IrAl (CsCl type), with 6.1 for each 100 of all its sites, which is 12% of its Al sites", "note": "In r²SCAN, PBEsol and LDA the cells differ so much that the value is over 15% unsure. Spin–orbit coupling, which these values lack, raised the resistivity of a lone defect of their sort by 33% in our other runs. A cell changed its shape by 4%, which a film's surroundings might not allow.", "r²SCAN": 76.4, "PBEsol": 71.5, "LDA": 71.3}, {"member": "NiAl (CsCl type), with 6.1 for each 100 of all its sites, which is 12% of its Al sites", "r²SCAN": 39.9, "PBEsol": 42.0, "LDA": 43.2}, {"member": "RhAl (CsCl type), with 6.1 for each 100 of all its sites, which is 12% of its Al sites", "note": "In r²SCAN, PBEsol and LDA a higher range of η moves the value by over 20%.", "r²SCAN": 72.6, "PBEsol": 75.5, "LDA": 77.0}, {"member": "RuAl (CsCl type), with 6.1 for each 100 of all its sites, which is 12% of its Al sites", "r²SCAN": 18.7, "PBEsol": 18.9, "LDA": 19.1}], "agreement": {"margin": 2.0, "all methods": {"on_each_member's_sign": {"agree": 5, "disagree": 0}, "on_each_pair's_order": {"agree": 9, "disagree": 1}}, "PBEsol against r²SCAN": {"on_each_member's_sign": {"agree": 5, "disagree": 0}, "on_each_pair's_order": {"agree": 9, "disagree": 1}, "mean_difference": -0.08, "mean_absolute_difference_as_percent_of_the_mean_size": 4.0, "mean_absolute_difference_in_changes_between_members_as_percent_of_their_mean_size": 12.4}, "LDA against r²SCAN": {"on_each_member's_sign": {"agree": 5, "disagree": 0}, "on_each_pair's_order": {"agree": 9, "disagree": 1}, "mean_difference": 0.46, "mean_absolute_difference_as_percent_of_the_mean_size": 5.1, "mean_absolute_difference_in_changes_between_members_as_percent_of_their_mean_size": 15.5}}}]}